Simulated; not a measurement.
{"formula": "Y4PtTe2S", "space_group": "P2/m", "property": "band gap", "method": {"name": "HSE06, without phonons or spin–orbit coupling, but for the values that name the coupling", "program": "dft", "known_error": "In our tests HSE06 closed several narrow gaps, of up to 0.3 eV, and an optical one of 0.75 eV. A zero can also be false where the real crystal has a lower symmetry."}, "notes": ["The calculation keeps the crystal's symmetry, so it could miss a gap that needs orbitals or charges to order, or atoms to pair."], "structure": {"cell": {"a": 7.281, "b": 4.082, "c": 7.428, "beta": 108.88}, "sites": [["Y", "2m", 0.2611, 0, 0.7838], ["Y", "2n", 0.2269, 0.5, 0.2095], ["Pt", "1a", 0, 0, 0], ["Te", "1f", 0, 0.5, 0.5], ["Te", "1g", 0.5, 0, 0.5], ["S", "1e", 0.5, 0.5, 0]], "relaxed_in": "r²SCAN+rVV10", "starting_structure": "a calculated one from the Alexandria database"}, "values": {"band_gap_eV": 0.0, "band_gap_with_spin_orbit_eV": 0.0}, "ground_state": {"method": "r²SCAN+rVV10", "program": "dft", "energy_above_hull_meV_per_atom": 40, "band_gap_eV": 0.0, "band_gap_with_spin_orbit_eV": 0.0, "magnetic_order": "none"}, "notes_on_the_results": {"notes": ["When HSE06 is made self-consistent with spin–orbit coupling, there is still no gap."]}, "run_times": {"this_property": ["HSE06 single point with band energies (8 atoms, 80 k-points, bands at 12 k-points): 30 s on 16 vCPUs (AMD EPYC).", "HSE06 single point (8 atoms, 80 k-points): 22 s on 16 vCPUs (AMD EPYC).", "r²SCAN+SOC single point with band energies (8 atoms, 120 k-points, with a search for the band edges over many further k-points): 23 s on 16 vCPUs (AMD EPYC).", "HSE06+SOC single point with band energies (8 atoms, 80 k-points, bands at 2 k-points): 2.3 min on 32 vCPUs (AMD EPYC).", "r²SCAN single point (8 atoms, 48 k-points): 9 s on 4 vCPUs (AMD EPYC).", "r²SCAN single point (8 atoms, 420 k-points): 10 s on 16 vCPUs (AMD EPYC).", "r²SCAN single point with band energies (8 atoms, 240 k-points, bands at 280 k-points): 12 s on 16 vCPUs (AMD EPYC).", "Together these used 1.7 vCPU-hours."]}}